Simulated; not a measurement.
{"material": "BaSi on O-terminated diamond(001)", "family": "contacts to diamond", "design": {"semiconductor": "diamond", "face": "(001)", "contact": "BaSi", "termination": "O"}, "name": "BaSi on O-terminated diamond(001)", "semiconductor": "diamond", "semiconductor_face": "(001)", "contact": "BaSi", "contact_structure": "relaxed from COD 2311051", "contact_space_group": "Cmcm", "spin": "none, so any magnetic order is left out", "terminating_element": "O", "segregated_element": null, "method": "Periodic cells of alternating semiconductor and contact, each with two interfaces and its own orientation of the contact, which takes the strain. The learned potential PET-MAD chose each cell's endings and arrangement. Our DFT code then relaxed all but the semiconductor's middle in r²SCAN (PAW, 480 eV). A barrier joins r²SCAN's Fermi level to the bulk's HSE06 band edges through the electrostatic potential in that middle, with spin–orbit coupling in the valence edge. It and the interface energy are means of the cell's two interfaces. The interface energy is against the bulk semiconductor and the strained contact, whose strain energy is the learned potential's, at the chemical potentials given, which are in the middle of any range that is left free, and against the pure element for any added atoms. That with no reservoir has each cell at the potentials that favour it least, of those that the two crystals allow. A relaxation has settled once its forces are under 0.12 eV/Å and the next step promises under 0.03 eV, or once they are under 0.35 eV/Å and two steps have gained under 0.03 eV.", "check_against_measurements": {"summary": "This method failed its comparison with measurements on such contacts. Against published hole barriers of 38 contacts on bare or terminated diamond, it was 0.62 eV off (root mean square), and 0.31 eV too high on average. The difference between two contacts or terminations was 0.66 eV off, which ties with the 0.67 eV of predicting none. Compounds and interface energies are unchecked. That comparison came before terminated faces were made to keep their order, and a rerun of most of those cases was no better. The calculated gap is 5.30 eV, against a measured 5.47 (as quoted by Baumann and Nemanich, Journal of Applied Physics 83, 2072, 1998). So these values are this method's, and aren't known to be a real contact's.", "properties": {}}, "notes": ["with one cell, the barrier is that of the arrangement found, and another search could give a different one", "the interface energy includes the added atoms' binding, against their own gas or crystal, so it can be negative", "every interface is clean and at 0 K; the search lets the outer 3 to 4 Å of each crystal mix, which for a reactive metal can take up most or all of the contact, as that may be only 11 Å thick", "the search is short and can miss the lowest arrangement, and the barriers have no image lowering or band bending", "the k-mesh is shifted to leave out the zone's centre, so states at a band's very edge aren't sampled; a negative barrier means that the Fermi level lies in the band, and its size is rough", "VASP supplied the band edges' small steps from the k-mesh to the true extrema, and the spin–orbit shift", "each face has one terminating atom for each of its outer atoms, and the search favoured arrangements that keep that layer on it under the contact"], "electron_barrier_eV": 3.74, "hole_barrier_eV": 1.56, "hse06_band_gap_eV": 5.3, "interface_energy_J_per_m2": -4.02, "interface_energy_with_no_reservoir_J_per_m2": -3.91, "values_are": "means over the cells", "cells_without_a_result": 0, "barrier_standard_error_eV": 0.88, "barrier_standard_error_is": "from the difference between a cell's two interfaces", "chemical_potentials_against_the_elements_eV": {"C": 0.0, "Ba": -0.53, "Si": -0.53}, "cells": [{"contact_face": "(021)", "contact_strains_percent": [3.3, -0.5], "area_angstrom2": 38.0, "formula": "C120Ba8O12Si7", "electron_barrier_eV": 3.74, "hole_barrier_eV": 1.56, "interface_energy_J_per_m2": -4.02, "rough_electron_barriers_at_the_semiconductors_upper_and_lower_faces_from_the_field_in_its_middle_eV": [4.62, 2.85], "k_mesh": [6, 4, 1], "largest_force_eV_per_angstrom": 0.176, "relaxation_settled": true, "thickest_mixed_layer_angstrom": 0.0, "contact_atoms": 15, "contact_atoms_over_3.6_angstrom_from_the_semiconductors": 10, "structure_from_the_learned_potential": {"lattice_angstrom": [[-5.035, 0.0, 0.0], [-2.518, -7.553, 0.0], [2.491, 2.096, 33.442]], "species": ["Si", "Si", "Ba", "Ba", "O", "O", "O", "O", "O", "O", "C", "C", "C", "C", "C", "C", "C", "C", "C", "C", "C", "C", "C", "C", "C", "C", "C", "C", "C", "C", "C", "C", "C", "C", "C", "C", "C", "C", "C", "C", "C", "C", "C", "C", "C", "C", "C", "C", "C", "C", "C", "C", "C", "C", "C", "C", "C", "C", "C", "C", "C", "C", "C", "C", "C", "C", "C", "C", "C", "C", "C", "C", "C", "C", "C", "C", "C", "C", "C", "C", "C", "C", "C", "C", "C", "C", "C", "C", "C", "C", "C", "C", "C", "C", "C", "C", "C", "C", "C", "C", "C", "C", "C", "C", "C", "C", "C", "C", "C", "C", "C", "C", "C", "C", "C", "C", "C", "C", "C", "C", "C", "C", "C", "C", "C", "C", "C", "C", "C", "C", "O", "O", "O", "O", "O", "O", "Si", "Ba", "Ba", "Si", "Si", "Ba", "Ba", "Si", "Si", "Ba", "Ba"], "cartesian_positions_angstrom": [[-5.007, -1.238, -12.65], [-2.491, -6.513, -12.008], [-2.493, -0.836, -10.078], [-5.005, -4.147, -10.07], [-2.491, -2.565, -8.423], [-5.041, -2.474, -8.42], [-3.769, -7.547, -7.894], [-6.282, -5.024, -7.899], [-3.773, -0.021, -7.876], [-3.762, -5.015, -7.889], [-2.114, -2.531, -7.153], [-5.428, -2.502, -7.151], [-0.006, -0.009, -7.069], [-2.509, -5.029, -7.077], [-2.512, -0.002, -7.04], [-5.035, -5.023, -7.044], [-5.069, -3.755, -6.238], [-2.473, -3.77, -6.246], [-2.484, -1.273, -6.245], [-5.07, -1.27, -6.242], [-2.516, -6.295, -6.22], [-5.035, -6.288, -6.207], [-3.772, -3.749, -5.381], [-3.776, -1.293, -5.376], [-3.775, -6.288, -5.326], [-6.294, -6.298, -5.328], [-6.292, -3.791, -5.314], [-1.259, -1.238, -5.319], [-3.778, -0.014, -4.464], [-3.776, -5.021, -4.459], [-3.776, -2.52, -4.463], [-6.294, -5.036, -4.439], [-1.26, -2.514, -4.44], [-3.776, -7.552, -4.435], [-5.036, -5.036, -3.561], [-5.036, -2.518, -3.561], [-2.518, -5.036, -3.561], [-2.518, -2.518, -3.561], [-2.518, 0.0, -3.561], [0.0, 0.0, -3.561], [-5.036, -3.777, -2.67], [-5.036, -1.259, -2.67], [-2.518, -3.777, -2.67], [-2.518, -1.259, -2.67], [-5.036, -6.294, -2.67], [-2.518, -6.294, -2.67], [-3.777, -6.294, -1.78], [-3.777, -3.777, -1.78], [-6.294, -6.294, -1.78], [-6.294, -3.777, -1.78], [-1.259, -1.259, -1.78], [-3.777, -1.259, -1.78], [-3.777, -5.036, -0.89], [-3.777, -2.518, -0.89], [-6.294, -5.036, -0.89], [-1.259, -2.518, -0.89], [-1.259, 0.0, -0.89], [-3.777, 0.0, -0.89], [-2.518, -7.553, 0.0], [-2.518, -5.036, 0.0], [-5.036, -7.553, 0.0], [-5.036, -5.036, 0.0], [-5.036, -2.518, 0.0], [-2.518, -2.518, 0.0], [-2.518, -6.294, 0.89], [-2.518, -3.777, 0.89], [-5.036, -6.294, 0.89], [-5.036, -3.777, 0.89], [-5.036, -1.259, 0.89], [-2.518, -1.259, 0.89], [-3.777, -1.259, 1.78], [-6.294, -6.294, 1.78], [-1.259, -1.259, 1.78], [-3.777, -6.294, 1.78], [-3.777, -3.777, 1.78], [-1.259, -3.777, 1.78], [-6.294, -7.553, 2.67], [-6.294, -5.036, 2.67], [-3.777, -7.553, 2.67], [-3.777, -5.036, 2.67], [-3.777, -2.518, 2.67], [-1.259, -2.518, 2.67], [-2.518, -2.518, 3.561], [-5.036, -7.553, 3.561], [-5.036, -2.518, 3.561], [-2.518, -7.553, 3.561], [-2.518, -5.036, 3.561], [-5.036, -5.036, 3.561], [-5.037, -6.298, 4.45], [-2.52, -6.293, 4.451], [-2.521, -1.26, 4.449], [-5.04, -3.775, 4.449], [-2.518, -3.779, 4.45], [-5.036, -1.253, 4.451], [-3.782, -6.299, 5.34], [-6.294, -6.3, 5.339], [-3.778, -1.262, 5.342], [-3.782, -3.778, 5.337], [-1.258, -3.781, 5.338], [-1.261, -1.259, 5.337], [-3.784, -2.519, 6.227], [-6.298, -7.555, 6.235], [-1.26, -2.518, 6.221], [-6.286, -5.044, 6.224], [-3.792, -5.042, 6.228], [-3.784, -7.556, 6.232], [-2.519, -5.049, 7.072], [-2.52, -2.5, 7.094], [-5.042, -0.024, 7.116], [-5.042, -2.537, 7.126], [-5.039, -7.531, 7.137], [-5.042, -5.041, 7.164], [-2.525, -3.779, 7.91], [-2.525, -6.312, 7.961], [-2.527, -1.194, 8.011], [-5.042, -1.322, 8.023], [-5.04, -3.783, 8.066], [-5.044, -6.289, 8.094], [-1.346, -3.781, 8.871], [-3.701, -3.781, 8.877], [-6.373, -6.304, 8.93], [-3.784, -1.254, 8.925], [-3.713, -6.306, 8.931], [-1.267, -1.261, 8.922], [-3.362, -2.514, 9.697], [-1.696, -5.032, 9.702], [-3.354, -5.035, 9.703], [-1.681, -2.52, 9.699], [-4.17, -0.012, 9.804], [-0.885, -0.016, 9.805], [-1.375, -2.627, 11.041], [-3.673, -2.622, 11.039], [-6.406, -4.938, 11.048], [-3.679, -4.942, 11.05], [-6.314, -7.565, 11.074], [-1.253, -0.012, 11.077], [-2.526, -3.778, 11.685], [-5.044, -6.198, 12.646], [-5.04, -1.489, 12.692], [-2.526, -3.878, 14.069], [-2.522, -1.672, 15.101], [-2.521, -7.205, 16.145], [-5.044, -3.697, 16.269], [-2.521, -1.694, 17.502], [-5.039, -6.948, 18.359], [-2.521, -4.791, 19.452], [-5.041, -1.342, 19.807]]}, "structure_relaxed_in_r2scan": {"lattice_angstrom": [[-5.035, 0.0, 0.0], [-2.518, -7.553, 0.0], [2.501, 2.059, 33.629]], "species": ["Si", "Si", "Ba", "Ba", "O", "O", "O", "O", "O", "O", "C", "C", "C", "C", "C", "C", "C", "C", "C", "C", "C", "C", "C", "C", "C", "C", "C", "C", "C", "C", "C", "C", "C", "C", "C", "C", "C", "C", "C", "C", "C", "C", "C", "C", "C", "C", "C", "C", "C", "C", "C", "C", "C", "C", "C", "C", "C", "C", "C", "C", "C", "C", "C", "C", "C", "C", "C", "C", "C", "C", "C", "C", "C", "C", "C", "C", "C", "C", "C", "C", "C", "C", "C", "C", "C", "C", "C", "C", "C", "C", "C", "C", "C", "C", "C", "C", "C", "C", "C", "C", "C", "C", "C", "C", "C", "C", "C", "C", "C", "C", "C", "C", "C", "C", "C", "C", "C", "C", "C", "C", "C", "C", "C", "C", "C", "C", "C", "C", "C", "C", "O", "O", "O", "O", "O", "O", "Si", "Ba", "Ba", "Si", "Si", "Ba", "Ba", "Si", "Si", "Ba", "Ba"], "cartesian_positions_angstrom": [[-5.016, -1.257, -12.695], [-2.502, -6.517, -12.031], [-2.504, -0.828, -10.163], [-4.997, -4.075, -10.117], [-2.486, -2.573, -8.432], [-5.03, -2.466, -8.399], [-3.784, -7.557, -7.908], [-6.277, -5.034, -7.917], [-3.77, -0.035, -7.887], [-3.78, -4.993, -7.894], [-2.115, -2.533, -7.16], [-5.431, -2.504, -7.141], [-0.007, -0.014, -7.077], [-2.511, -5.024, -7.081], [-2.515, -0.009, -7.053], [-5.04, -5.026, -7.055], [-5.068, -3.764, -6.24], [-2.481, -3.769, -6.247], [-2.485, -1.272, -6.246], [-5.076, -1.267, -6.239], [-2.515, -6.295, -6.234], [-5.036, -6.294, -6.214], [-3.776, -3.749, -5.378], [-3.779, -1.288, -5.379], [-3.773, -6.288, -5.33], [-6.298, -6.3, -5.326], [-6.294, -3.8, -5.316], [-1.263, -1.234, -5.314], [-3.778, -0.016, -4.461], [-3.774, -5.022, -4.462], [-3.775, -2.518, -4.466], [-6.295, -5.04, -4.437], [-1.26, -2.517, -4.445], [-3.776, -7.547, -4.436], [-5.036, -5.036, -3.561], [-5.036, -2.518, -3.561], [-2.518, -5.036, -3.561], [-2.518, -2.518, -3.561], [-2.518, 0.0, -3.561], [0.0, 0.0, -3.561], [-5.036, -3.777, -2.67], [-5.036, -1.259, -2.67], [-2.518, -3.777, -2.67], [-2.518, -1.259, -2.67], [-5.036, -6.294, -2.67], [-2.518, -6.294, -2.67], [-3.777, -6.294, -1.78], [-3.777, -3.777, -1.78], [-6.294, -6.294, -1.78], [-6.294, -3.777, -1.78], [-1.259, -1.259, -1.78], [-3.777, -1.259, -1.78], [-3.777, -5.036, -0.89], [-3.777, -2.518, -0.89], [-6.294, -5.036, -0.89], [-1.259, -2.518, -0.89], [-1.259, 0.0, -0.89], [-3.777, 0.0, -0.89], [-2.518, -7.553, 0.0], [-2.518, -5.036, 0.0], [-5.036, -7.553, 0.0], [-5.036, -5.036, 0.0], [-5.036, -2.518, 0.0], [-2.518, -2.518, 0.0], [-2.518, -6.294, 0.89], [-2.518, -3.777, 0.89], [-5.036, -6.294, 0.89], [-5.036, -3.777, 0.89], [-5.036, -1.259, 0.89], [-2.518, -1.259, 0.89], [-3.777, -1.259, 1.78], [-6.294, -6.294, 1.78], [-1.259, -1.259, 1.78], [-3.777, -6.294, 1.78], [-3.777, -3.777, 1.78], [-1.259, -3.777, 1.78], [-6.294, -7.553, 2.67], [-6.294, -5.036, 2.67], [-3.777, -7.553, 2.67], [-3.777, -5.036, 2.67], [-3.777, -2.518, 2.67], [-1.259, -2.518, 2.67], [-2.518, -2.518, 3.561], [-5.036, -7.553, 3.561], [-5.036, -2.518, 3.561], [-2.518, -7.553, 3.561], [-2.518, -5.036, 3.561], [-5.036, -5.036, 3.561], [-5.037, -6.298, 4.449], [-2.52, -6.292, 4.451], [-2.521, -1.261, 4.45], [-5.038, -3.775, 4.448], [-2.521, -3.78, 4.452], [-5.038, -1.254, 4.45], [-3.783, -6.297, 5.341], [-6.292, -6.299, 5.341], [-3.78, -1.258, 5.341], [-3.784, -3.776, 5.342], [-1.256, -3.777, 5.34], [-1.261, -1.254, 5.34], [-3.783, -2.515, 6.229], [-6.292, -7.554, 6.238], [-1.258, -2.514, 6.225], [-6.286, -5.042, 6.227], [-3.788, -5.04, 6.23], [-3.783, -7.551, 6.237], [-2.518, -5.042, 7.072], [-2.519, -2.495, 7.097], [-5.038, -0.018, 7.116], [-5.039, -2.536, 7.134], [-5.037, -7.527, 7.146], [-5.038, -5.037, 7.168], [-2.521, -3.773, 7.914], [-2.52, -6.302, 7.955], [-2.521, -1.193, 8.019], [-5.038, -1.321, 8.021], [-5.035, -3.781, 8.075], [-5.038, -6.284, 8.102], [-1.337, -3.774, 8.881], [-3.7, -3.774, 8.886], [-6.369, -6.299, 8.934], [-3.783, -1.255, 8.929], [-3.707, -6.301, 8.934], [-1.258, -1.257, 8.928], [-3.352, -2.511, 9.706], [-1.699, -5.028, 9.707], [-3.343, -5.031, 9.71], [-1.688, -2.514, 9.704], [-4.183, -0.008, 9.788], [-0.86, -0.012, 9.788], [-1.363, -2.623, 11.051], [-3.678, -2.62, 11.051], [-6.399, -4.935, 11.059], [-3.679, -4.937, 11.061], [-6.316, -7.558, 11.069], [-1.246, -0.005, 11.068], [-2.522, -3.774, 11.701], [-5.039, -6.257, 12.62], [-5.04, -1.43, 12.679], [-2.522, -3.883, 14.131], [-2.523, -1.681, 15.163], [-2.516, -7.176, 16.185], [-5.04, -3.715, 16.32], [-2.52, -1.715, 17.572], [-5.035, -6.946, 18.453], [-2.517, -4.814, 19.528], [-5.036, -1.39, 19.904]]}}], "notes_on_the_results": {"notes": ["the search could add or remove atoms at the chemical potentials given, as if from a reservoir, and the interface energy includes what that gained; had the two crystals been their only source, with pure elements left over, the same cells would give −3.91 J/m², or less if those elements reacted in turn"]}, "run_times": ["structure search with the learned potential PET-MAD (147 atoms): 1,115 s on 16 vCPUs (AMD EPYC).", "r²SCAN relaxation in our DFT code (147 atoms): 285 s on 16 vCPUs (Intel Xeon).", "r²SCAN single point in our DFT code (147 atoms): 403 s on 16 vCPUs (AMD EPYC)."]}